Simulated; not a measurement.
{"formula": "Tm2Pt", "space_group": "Pnma", "property": "Bader charges", "method": {"name": "r²SCAN, with Bader's analysis of the density", "program": "our DFT code", "known_error": "In our tests on ten compounds of lanthanides with 4f in the core, our DFT code's charge on the lanthanide was 0.03 to 0.08 e higher than VASP's, and no other element's differed by more."}, "notes": ["A Bader charge is not an oxidation state: in a salt it's usually smaller, and in an alloy it also counts how the atoms share the space.", "Our own script averages the atoms' charges, and gives any maximum of the density on a bond between two like atoms of a non-metal or metalloid to those atoms.", "Electrons between the atoms, as in an electride, count as an atom's unless the density has a maximum there.", "The values leave out spin–orbit coupling.", "The remaining notes are on the crystal's structure and ground state.", "Tm is calculated as trivalent, with its 4f electrons held in the core, so their moment and levels are left out. Its PAW file is pslibrary's, regenerated with an added f projector that was set by agreement with VASP.", "The ground state's values with spin–orbit coupling are our DFT code's without it, plus the changes that VASP finds in r²SCAN, since our DFT code can't add it with our PAW files that hold 4f electrons in the core."], "values": {"mean_charges_e": {"Tm": 1.41, "Pt": -2.81}, "mean_basin_volumes_Å3": {"Tm": 17.4, "Pt": 35.9}}, "structure": {"cell": {"a": 6.999, "b": 4.696, "c": 8.61}, "sites": [["Tm", "4c", 0.0095, 0.25, 0.1671], ["Tm", "4c", 0.1437, 0.25, 0.5804], ["Pt", "4c", 0.2411, 0.25, 0.9067]], "relaxed_in": "r²SCAN", "starting_structure": "a calculated one from the Materials Project"}, "ground_state": {"method": "r²SCAN", "program": "our DFT code", "energy_above_hull_meV_per_atom": 0, "magnetic_order_without_4f_moments": "none"}, "run_times": {"this_property": ["Our DFT code, r²SCAN single point with Bader charges (12 atoms, 320 k-points): 16 s on 16 vCPUs (AMD EPYC)."]}}